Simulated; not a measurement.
{"material": "amorphous SiO₂/largely crystalline HfO₂ with an oxide layer of Ga, at 3.6×10¹⁴ cations/cm²", "family": "thinner and thicker dipole layers between amorphous silica and largely crystalline hafnia", "design": {"dopant": "Ga", "codopant": null, "share": 50, "cations": 4}, "added_cations_1e14_per_cm2": {"Ga": 3.63}, "method": "Learned potentials made this structure. NEP89 quenched the two films, and PET-MAD relaxed them, and then, with every mass set to 25 u, melted the middle of the stack at 5000 K, held it at 3200 K for 4.5 ps, cooled it to 1400 K in 9 ps and then to 100 K, and relaxed it. r²SCAN at 500 eV (PAW, Γ point, dipole correction) then relaxed it for up to 12 steps, towards 0.12 eV/Å. Atoms tagged 0 stayed where the potentials put them, and those tagged 2 moved as one body. The undoped stacks' and crystalline oxides' values were calculated beforehand in the DFT code, with the same PAW files. A threshold shift is the vacuum step of a blank, which is the same stack with a layer of HfO₂, less this stack's. The blank's layer has as many cations as this one. What HSE06 adds to the blank is taken from a blank with eight. No cell was tested for whether bonds still join the silica to the hafnia.", "check_against_measurements": "At this dose the method failed its check. With La, Al and Y, mean shifts from the blank were 0.165 V off, where predicting no shift gives 0.166, though the three came out in the measured order. From the stack with no layer, which wasn't the check's zero, they were 0.05 V off. The measured values were interpolated or scaled from other doses, and the other elements and quantities are unchecked at this one. No measured shift was compared for Ga.", "limits": "There is no silicon channel, gate metal or fixed charge, and the layer was put at the interface by hand. The potentials have no explicit long-range electrostatics. PET-MAD's energies favour large dipoles more than r²SCAN's do, so it probably exaggerates differences between layers. The slab's free faces can set its gap. The melt's height is fixed by an assumed volume for each oxide, which the added thickness mostly repeats.", "note": "This is one small glass. Its step scatters from glass to glass by 0.6 to 1.2 V, depending on the layer, so only the mean of many is a prediction. A state's shares are as the DFT code divides it among the atoms, and another division would give other shares.", "zero_of_the_shifts": "The blank only adds HfO₂ to HfO₂, which should shift nothing, yet its vacuum step lies 0.21 ± 0.05 V from that of the stack with no layer, for an unknown cause. So the zero of these shifts is unsure by about that much, and those from the blank were mostly more negative than the measured ones.", "threshold_shift_of_all_cells_V": {"mean": 0.1, "standard_error": 0.074, "cells": 126, "mean_from_the_stack_with_no_layer": 0.311}, "r2SCAN": {"vacuum_step_hafnia_less_silica_eV": -1.604, "slab_gap_eV": 3.642, "highest_filled_state_shares": {"Si": 0.0, "O": 0.93, "Hf": 0.07, "Ga": 0.0}, "lowest_empty_state_shares": {"Si": 0.01, "O": 0.45, "Hf": 0.04, "Ga": 0.5}, "threshold_shift_V": 0.593, "largest_force_left_eV_per_angstrom": 0.041, "dopants": {"Ga": {"effective_coordination_number": 3.98, "oxygen_bond_angstrom": 1.859, "share_of_its_oxygens_on_Si": 0.38, "share_of_its_oxygens_on_Hf": 0.62}}, "Si_O_Si_bridges": 44, "oxygens_on_one_Si": 8, "O_O_bonds": 0}, "structure_from_the_learned_potentials": {"cell_angstrom": [10.5, 10.5, 28.0], "elements": "Si O Si Si Si O O O O Si O O Si O O O O O Si O O Si O O Si Si O Si O Si O O O O Si O O Si O Si O O O Si Si O Si Si Si O Si O O O Si O O O O O O O O Si O O O O O Si O O Hf O Hf O O O O O O Hf O O O Hf Hf O Hf O O Hf Hf Hf O O Hf O Hf O O Hf Hf Hf O Hf O O O Hf O O Hf Hf Hf O O O O O O Hf O O Hf O O O O O O O O O O Hf O O Hf Hf O O O O Ga O O Ga O O Ga O O Ga", "tags": "0000100111000100000111001101100111011011100001101100001110011011110010002212121222122121222221112111211221222211221221211221112222211111121111111111111111", "positions_angstrom": [[8.664, 9.329, 6.427], [10.185, 8.838, 6.366], [7.684, 6.596, 6.28], [7.259, 2.282, 8.706], [9.966, 6.973, 13.461], [2.057, 10.131, 6.348], [5.978, 1.662, 7.912], [2.848, 5.634, 11.571], [0.924, 7.008, 17.053], [2.823, 2.376, 9.298], [9.453, 3.037, 5.433], [3.985, 9.291, 7.823], [4.941, 5.082, 6.453], [10.217, 0.178, 9.433], [10.035, 4.465, 7.682], [1.264, 8.725, 8.412], [8.048, 9.364, 7.947], [1.68, 3.224, 8.479], [7.469, 8.053, 8.747], [0.182, 9.768, 16.534], [3.572, 7.358, 9.721], [9.754, 9.313, 15.214], [6.226, 5.941, 5.937], [8.746, 0.332, 5.817], [5.28, 4.419, 9.403], [4.058, 6.542, 11.046], [8.416, 2.32, 7.591], [9.212, 0.922, 10.478], [4.139, 3.282, 9.542], [5.539, 1.998, 6.366], [4.389, 0.881, 6.096], [0.605, 6.596, 12.361], [10.258, 8.312, 10.492], [7.776, 1.315, 9.87], [3.386, 0.126, 7.138], [2.49, 1.832, 10.789], [0.648, 5.009, 10.164], [2.026, 5.938, 6.301], [8.761, 10.204, 11.578], [4.838, 9.312, 11.941], [6.748, 3.708, 9.307], [6.88, 1.986, 5.444], [7.811, 8.13, 5.679], [4.512, 8.522, 9.124], [0.859, 4.606, 8.596], [9.928, 2.154, 11.154], [2.377, 0.492, 11.737], [1.22, 8.806, 6.79], [1.271, 5.311, 11.639], [5.236, 5.489, 10.634], [9.922, 4.499, 6.053], [8.8, 5.603, 5.658], [1.813, 5.718, 7.902], [5.887, 7.891, 8.606], [8.889, 8.559, 11.29], [1.082, 4.063, 12.666], [6.174, 9.698, 12.747], [4.932, 5.23, 8.057], [3.539, 5.602, 5.835], [1.867, 9.801, 10.744], [1.389, 0.911, 12.919], [0.9, 5.006, 5.537], [4.924, 9.536, 10.329], [0.689, 9.398, 9.737], [7.711, 8.092, 10.322], [4.487, 7.688, 12.149], [4.967, 3.49, 6.142], [1.839, 7.519, 6.048], [0.058, 8.113, 14.454], [8.409, 1.913, 6.02], [7.998, 6.759, 7.895], [3.024, 1.074, 8.381], [6.166, 5.183, 21.041], [7.278, 3.433, 20.75], [4.41, 10.39, 18.531], [9.999, 10.431, 20.553], [3.386, 5.249, 18.8], [7.609, 1.684, 22.564], [2.615, 8.789, 15.385], [4.8, 1.681, 22.516], [9.998, 3.426, 20.549], [3.502, 10.43, 22.14], [8.702, 8.45, 18.45], [2.03, 10.43, 20.748], [7.28, 10.435, 20.751], [9.934, 10.341, 18.432], [0.915, 1.68, 21.03], [3.705, 6.446, 16.606], [0.916, 8.68, 21.032], [2.358, 8.682, 22.562], [2.357, 1.683, 22.556], [8.754, 3.431, 22.138], [0.916, 5.179, 21.031], [6.78, 1.649, 17.118], [10.04, 2.906, 14.287], [8.76, 7.731, 12.652], [6.167, 8.685, 21.039], [6.301, 7.004, 17.003], [6.972, 5.039, 17.044], [5.937, 5.245, 18.875], [4.75, 10.433, 20.556], [4.654, 6.874, 18.388], [10.026, 6.934, 18.475], [8.754, 10.433, 22.139], [7.611, 5.182, 22.567], [9.93, 3.586, 18.147], [10.052, 1.682, 22.509], [4.801, 5.182, 22.515], [2.029, 6.93, 20.749], [6.164, 1.684, 21.04], [2.969, 3.453, 16.966], [3.315, 1.47, 18.614], [3.503, 6.93, 22.141], [3.5, 3.43, 22.14], [7.118, 8.856, 17.27], [9.997, 6.93, 20.549], [4.8, 8.68, 22.512], [0.377, 4.13, 16.518], [2.357, 5.18, 22.561], [5.838, 8.673, 18.956], [5.888, 1.63, 18.943], [8.756, 6.931, 22.14], [7.61, 8.687, 22.566], [0.127, 1.722, 18.672], [4.228, 3.29, 18.457], [3.335, 8.713, 18.166], [4.749, 6.931, 20.556], [10.052, 5.179, 22.506], [4.749, 3.431, 20.557], [2.029, 3.432, 20.744], [10.052, 8.676, 22.508], [7.055, 4.77, 15.077], [0.726, 8.777, 18.911], [5.682, 10.365, 16.909], [8.728, 5.427, 18.029], [8.057, 3.211, 14.53], [0.677, 5.117, 18.894], [7.278, 6.934, 20.756], [7.585, 0.413, 13.42], [2.13, 5.16, 17.172], [9.356, 0.019, 14.228], [8.171, 0.307, 17.688], [9.549, 5.617, 14.211], [8.304, 3.113, 16.924], [1.795, 8.678, 17.065], [7.702, 2.252, 12.815], [3.707, 10.371, 12.42], [0.338, 2.343, 12.694], [7.074, 1.486, 15.102], [5.697, 3.396, 17.042], [0.486, 4.512, 14.618], [2.03, 5.487, 14.937], [8.311, 8.724, 15.683], [2.84, 7.084, 15.088]]}, "structure_after_r2SCAN": {"cell_angstrom": [10.5, 10.5, 28.0], "elements": "Si O Si Si Si O O O O Si O O Si O O O O O Si O O Si O O Si Si O Si O Si O O O O Si O O Si O Si O O O Si Si O Si Si Si O Si O O O Si O O O O O O O O Si O O O O O Si O O Hf O Hf O O O O O O Hf O O O Hf Hf O Hf O O Hf Hf Hf O O Hf O Hf O O Hf Hf Hf O Hf O O O Hf O O Hf Hf Hf O O O O O O Hf O O Hf O O O O O O O O O O Hf O O Hf Hf O O O O Ga O O Ga O O Ga O O Ga", "tags": "0000100111000100000111001101100111011011100001101100001110011011110010002212121222122121222221112111211221222211221221211221112222211111121111111111111111", "positions_angstrom": [[8.664, 9.329, 6.427], [10.185, 8.838, 6.366], [7.684, 6.596, 6.28], [7.259, 2.282, 8.706], [9.888, 6.845, 13.51], [2.057, 10.131, 6.348], [5.978, 1.662, 7.912], [2.784, 5.594, 11.543], [0.757, 6.717, 17.212], [2.818, 2.372, 9.3], [9.453, 3.037, 5.433], [3.985, 9.291, 7.823], [4.941, 5.082, 6.453], [10.191, 0.138, 9.496], [10.035, 4.465, 7.682], [1.264, 8.725, 8.412], [8.048, 9.364, 7.947], [1.68, 3.224, 8.479], [7.469, 8.053, 8.747], [-0.001, 9.505, 16.712], [3.561, 7.348, 9.695], [9.616, 9.108, 15.347], [6.226, 5.941, 5.937], [8.746, 0.332, 5.817], [5.27, 4.413, 9.403], [3.992, 6.513, 11.028], [8.416, 2.32, 7.591], [9.149, 0.862, 10.521], [4.136, 3.27, 9.537], [5.539, 1.998, 6.366], [4.389, 0.881, 6.096], [0.556, 6.508, 12.433], [10.296, 8.277, 10.548], [7.744, 1.273, 9.857], [3.386, 0.126, 7.138], [2.473, 1.824, 10.789], [0.604, 4.983, 10.166], [2.026, 5.938, 6.301], [8.718, 10.132, 11.616], [4.78, 9.258, 11.956], [6.744, 3.705, 9.316], [6.88, 1.986, 5.444], [7.811, 8.13, 5.679], [4.512, 8.522, 9.124], [0.859, 4.606, 8.596], [9.808, 2.111, 11.218], [2.364, 0.48, 11.733], [1.22, 8.806, 6.79], [1.215, 5.242, 11.661], [5.193, 5.476, 10.638], [9.922, 4.499, 6.053], [8.8, 5.603, 5.658], [1.813, 5.718, 7.902], [5.887, 7.891, 8.606], [8.903, 8.495, 11.311], [1.014, 3.994, 12.682], [6.117, 9.544, 12.794], [4.932, 5.23, 8.057], [3.539, 5.602, 5.835], [1.899, 9.786, 10.724], [1.344, 0.855, 12.899], [0.9, 5.006, 5.537], [4.914, 9.51, 10.351], [0.694, 9.373, 9.758], [7.745, 8.041, 10.314], [4.377, 7.657, 12.141], [4.967, 3.49, 6.142], [1.839, 7.519, 6.048], [-0.066, 7.915, 14.599], [8.409, 1.913, 6.02], [7.998, 6.759, 7.895], [3.024, 1.074, 8.381], [5.95, 4.862, 21.206], [7.062, 3.112, 20.915], [4.24, 10.082, 18.686], [9.783, 10.109, 20.718], [3.205, 4.946, 18.958], [7.392, 1.362, 22.729], [2.468, 8.546, 15.622], [4.583, 1.359, 22.681], [9.782, 3.104, 20.714], [3.286, 10.109, 22.304], [8.528, 8.105, 18.527], [1.814, 10.108, 20.912], [7.063, 10.114, 20.916], [9.723, 10.04, 18.603], [0.698, 1.359, 21.195], [3.565, 6.143, 16.772], [0.7, 8.359, 21.197], [2.141, 8.36, 22.727], [2.141, 1.362, 22.721], [8.538, 3.109, 22.302], [0.7, 4.858, 21.196], [6.594, 1.319, 17.239], [9.968, 2.76, 14.327], [8.74, 7.664, 12.672], [5.951, 8.363, 21.204], [6.153, 6.68, 17.168], [6.808, 4.712, 17.219], [5.748, 4.913, 19.04], [4.534, 10.112, 20.722], [4.487, 6.565, 18.555], [9.852, 6.608, 18.635], [8.537, 10.111, 22.304], [7.394, 4.86, 22.732], [9.782, 3.28, 18.263], [9.835, 1.36, 22.674], [4.584, 4.86, 22.68], [1.812, 6.609, 20.914], [5.947, 1.362, 21.205], [2.781, 3.138, 17.135], [3.137, 1.153, 18.772], [3.286, 6.608, 22.306], [3.284, 3.109, 22.305], [6.938, 8.546, 17.38], [9.781, 6.608, 20.714], [4.584, 8.359, 22.677], [0.182, 3.891, 16.626], [2.141, 4.859, 22.726], [5.67, 8.368, 19.103], [5.698, 1.316, 19.09], [8.54, 6.609, 22.305], [7.394, 8.365, 22.731], [-0.065, 1.407, 18.834], [4.057, 2.971, 18.616], [3.147, 8.396, 18.372], [4.533, 6.609, 20.721], [9.836, 4.857, 22.671], [4.533, 3.109, 20.722], [1.813, 3.111, 20.909], [9.836, 8.354, 22.673], [6.994, 4.484, 15.263], [0.521, 8.462, 19.08], [5.496, 10.055, 17.04], [8.558, 5.094, 18.201], [7.985, 2.93, 14.713], [0.506, 4.798, 19.045], [7.062, 6.613, 20.921], [7.538, 0.198, 13.517], [1.971, 4.854, 17.323], [9.316, -0.171, 14.346], [7.949, -0.004, 17.916], [9.447, 5.484, 14.233], [8.144, 2.778, 17.091], [1.6, 8.405, 17.274], [7.602, 2.049, 12.975], [3.694, 10.368, 12.432], [0.284, 2.281, 12.712], [7.007, 1.176, 15.245], [5.52, 3.075, 17.183], [0.343, 4.368, 14.708], [1.916, 5.232, 15.088], [8.131, 8.574, 15.772], [2.663, 6.844, 15.309]]}, "run_times": ["melt and quench of 2 cells with the learned potential PET-MAD, 64 runs (154 atoms): 1,950 to 4,652 s each on 4 vCPUs (AMD EPYC, Intel Xeon).", "r²SCAN relaxation, 128 runs (154 atoms): 86 to 663 s each on 16 vCPUs (AMD EPYC, Intel Xeon).", "HSE06 single point, 4 runs (154 atoms): 330 to 685 s each on 16 vCPUs (AMD EPYC, Intel Xeon)."]}